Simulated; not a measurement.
{"formula": "Zr2AuIn", "space_group": "Pmmm", "property": "relaxed structure and formation energy", "method": {"name": "r²SCAN", "program": "our DFT code", "known_error": "On alloys and other crystals with few anions or none in our tests, it missed measured formation enthalpies by 0.05 eV per atom and volumes by 1.5% on average. Its competing phases and elements may have used any of our builds. Put on one zero, their energies agreed within 0.13 meV per atom in nine of ten, but about one magnetic run in fifty ended in another state."}, "notes": ["A learned potential took the relaxation's first steps, and DFT finished it. No distortion of lower symmetry was looked for, except any that an order of spins or orbitals brings, so the crystal may be unstable against one.", "The values with spin–orbit coupling rest on a further run, with no atom moved and the spins started along c. All the others leave it out. In our tests on six compounds, our DFT code and VASP differed by 0.01 eV per atom on average in the coupling's effect on the formation energy.", "The hull is built from a list of measured and predicted phases of these elements, in the same method. Most of those were relaxed by a learned potential and then loosely by DFT, which in a few left the potential's cell as it was.", "In our tests the cohesive energies of 22 transition metals missed by 0.4 eV per atom on average, and a compound carries its elements' errors in proportion.", "The states at the Fermi level are averaged over about 0.1 eV.", "The formation energy is relative to ω-Zr (lower in r²SCAN than its usual form), fcc Au and tetragonal In."], "caution": "Some of these results are doubtful; see the notes after them.", "values": {"formation_energy_eV_per_atom": -0.474, "energy_above_hull_meV_per_atom": 43, "cohesive_energy_eV_per_atom": 4.77, "band_gap_eV": 0.0, "states_at_fermi_level_per_eV_per_atom": 0.53, "unenhanced_sommerfeld_coefficient_mJ_per_K2_per_mol_of_atoms": 1.26, "density_g_per_cm3": 9.88, "volume_Å3_per_atom": 20.77, "magnetic_order": "antiferromagnetic", "kind_of_order_is_decided_in_this_method": true, "net_moment_μB_per_formula_unit": 0.0, "formation_energy_with_spin_orbit_eV_per_atom": -0.495, "band_gap_with_spin_orbit_eV": 0.0, "states_at_fermi_level_with_spin_orbit_per_eV_per_atom": 0.53, "dimensions_of_bonding": 3, "is_polar": false, "nearest_neighbours_Å": {"Zr–Zr": 2.93, "Zr–Au": 3.03, "Au–In": 3.06}, "neighbours": {"Zr": "4 Zr (1 at 2.93, 1 at 3.19 and 2 at 3.20 Å), 4 Au at 3.03 Å and 4 In at 3.10 Å [cuboctahedron]", "Au": "8 Zr at 3.03 Å, 2 In at 3.06 Å and 2 Au at 3.20 Å [cuboctahedron]", "In": "2 Au at 3.06 Å, 8 Zr at 3.10 Å and 2 In at 3.20 Å [cuboctahedron]"}, "lowest_mixture_of_other_formulas": [{"formula": "Zr2Au2In", "space_group": "P4_2/mnm", "share_of_atoms": 0.5, "formation_energy_eV_per_atom": -0.615, "structure_is_from": "the Materials Project"}, {"formula": "Zr5In3", "space_group": "I4/mcm", "share_of_atoms": 0.4, "formation_energy_eV_per_atom": -0.375, "structure_is_by_analogy": true}, {"formula": "ZrAu", "space_group": "P4/nmm", "share_of_atoms": 0.1, "formation_energy_eV_per_atom": -0.599, "structure_is_by_analogy": true}], "energy_above_that_mixture_meV_per_atom": 43}, "structure": {"cell": {"a": 3.204, "b": 4.232, "c": 6.125}, "sites": [["Zr", "2q", 0, 0, 0.2394], ["Au", "1f", 0.5, 0.5, 0], ["In", "1h", 0.5, 0.5, 0.5]], "relaxed_in": "r²SCAN", "before_relaxation": {"source": "a calculated one from the Alexandria database", "space_group": "Pmmm", "cell": {"a": 3.26, "b": 4.25, "c": 6.049}, "sites": [["Zr", "2q", 0, 0, 0.2432], ["Au", "1f", 0.5, 0.5, 0], ["In", "1h", 0.5, 0.5, 0.5]]}}, "notes_on_the_results": {"notes": ["Another structure of this formula, one from Alexandria in space group P4/mmm, lies 19 meV per atom below the crystal. That structure has a formation energy of −0.493 eV per atom and 20.7 Å³ per atom, and is listed with 4 atoms in its primitive cell. On its own mesh of k-points, that structure's gap is zero in r²SCAN.", "DFT often gives a metal weak moments that the real one lacks, so this one's may not be real.", "Against the structure on which the magnetic orders were first compared, the lowest one's relaxation strains the crystal by up to 2.3%."]}, "run_times": {"relaxation_and_ground_state": ["The learned potential PET-MAD, first guess at the structure, which DFT may not use (4 atoms): 13 s on 4 vCPUs (AMD EPYC).", "Our DFT code, r²SCAN single point, 21 runs: from 6 s (4 atoms, 108 k-points, spin-polarised) to 64 s (8 atoms, 189 k-points, spin-polarised, light settings) on 4 vCPUs (Intel Xeon), summing to 7.3 min.", "Our DFT code, r²SCAN single point, 3 runs (spin-polarised): from 17 s (8 atoms, 1,248 k-points) to 42 s (16 atoms, 108 k-points, light settings) on 16 vCPUs, summing to 95 s.", "Our DFT code, r²SCAN relaxation (4 atoms, 480 k-points, 6 steps): 25 s on 4 vCPUs (Intel Xeon).", "Our DFT code, r²SCAN relaxation, 9 runs: from 11 s (4 atoms, 480 k-points, spin-polarised, 7 steps) to 59 s (8 atoms, 1,248 k-points, spin-polarised, 4 steps) on 16 vCPUs (Intel Xeon), summing to 4.0 min.", "Our DFT code, r²SCAN single point with band energies (8 atoms, 1,248 k-points, bands at 242 k-points, spin-polarised): 57 s on 16 vCPUs (Intel Xeon).", "Our DFT code, r²SCAN single point with density of states (8 atoms, 120 k-points, 960-point k-mesh for the density of states, spin-polarised): 19 s on 16 vCPUs (Intel Xeon).", "Our DFT code, r²SCAN+SOC single point with density of states (8 atoms, 120 k-points, 960-point k-mesh for the density of states): 56 s on 16 vCPUs (Intel Xeon).", "Together these used 2.6 vCPU-hours."]}}